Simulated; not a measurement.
{"material": "amorphous La₅₀Nb₃₇Ba₁₃ oxide", "nominal_atomic_percent": {"Ba": 4.63, "La": 17.83, "Nb": 13.19, "O": 64.35}, "how_its_cells_were_made": "The learned potential PET-MAD-S 1.6 cooled 6 melts of about 99 atoms (starting temperature 3900 to 4400 K) at 86 to 98 K/ps, with its pressure corrected to DFT's, to 45% of their starting temperature, and then to 300 K in a few ps. VASP, in r²SCAN+rVV10 without spin, then relaxed each glass's atoms and volume at 0 K. Springs kept the hot anions from pairing. So fast a quench leaves more disorder than a real glass has, and the composition may really crystallise or unmix.", "cell": "Number 5 of 6. One cell's values scatter about the glass's.", "atoms_in_the_cell": {"Ba": 5, "La": 17, "Nb": 13, "O": 63}, "structure": {"method": "A learned potential's quench, last relaxed in r²SCAN+rVV10 by our DFT code.", "cubic_cell_side_angstrom": 11.681, "positions_angstrom": {"Ba": [[0.99, 9.01, 0.14], [1.14, 0.5, 6.19], [10.39, 7.56, 6.33], [9.31, 0.17, 8.06], [5.27, 1.05, 10.33]], "La": [[0.51, 5.87, 2.79], [2.01, 5.12, 5.96], [6.11, 2.65, 1.98], [0.78, 3.56, 8.95], [6.84, 5.37, 11.39], [3.79, 8.35, 5.36], [3.03, 10.9, 2.68], [5.12, 0.01, 5.52], [0.42, 2.04, 1.95], [4.84, 8.54, 11.22], [9.09, 11.36, 0.62], [10.55, 3.63, 5.47], [10.73, 6.36, 10.54], [8.62, 1.14, 4.12], [9.03, 7.84, 1.52], [3.38, 4.83, 11.15], [6.39, 5.28, 4.8]], "Nb": [[1.76, 6.95, 8.81], [6.72, 2.46, 7.32], [3.77, 6.78, 2.33], [6.72, 8.17, 7.22], [8.57, 4.73, 8.38], [1.67, 0.66, 10.43], [8.99, 4.53, 2.37], [8.0, 8.82, 9.96], [11.36, 10.51, 3.25], [4.83, 4.98, 7.94], [3.32, 2.56, 3.72], [6.25, 10.74, 2.51], [9.47, 3.01, 11.05]], "O": [[6.86, 4.6, 7.36], [7.21, 7.79, 11.47], [4.96, 9.82, 3.57], [5.75, 9.48, 6.4], [3.35, 8.43, 1.56], [2.42, 7.43, 7.09], [0.56, 0.83, 8.94], [5.26, 5.62, 9.67], [5.34, 6.84, 7.17], [9.21, 5.22, 0.45], [1.22, 5.53, 10.35], [7.82, 3.63, 10.01], [7.69, 7.25, 5.91], [8.68, 2.78, 1.1], [0.42, 8.11, 9.31], [3.07, 10.49, 5.27], [7.08, 4.92, 2.15], [5.15, 6.87, 3.65], [2.75, 1.73, 2.08], [10.38, 9.72, 1.75], [5.11, 3.03, 8.31], [4.88, 0.91, 3.29], [2.46, 2.35, 10.5], [7.32, 0.62, 1.81], [11.67, 5.71, 5.01], [0.96, 0.27, 3.57], [3.04, 11.15, 10.2], [9.52, 5.18, 6.89], [4.41, 4.8, 6.04], [3.32, 1.74, 5.38], [5.28, 3.35, 0.04], [1.72, 3.56, 3.83], [8.31, 3.58, 3.98], [10.28, 0.49, 2.54], [4.68, 3.82, 3.45], [8.59, 2.69, 7.57], [7.1, 11.21, 4.29], [6.2, 8.46, 9.17], [2.98, 4.9, 8.41], [5.02, 10.76, 0.98], [3.04, 7.47, 10.19], [6.45, 2.24, 5.54], [4.86, 6.42, 0.71], [7.66, 10.57, 10.41], [10.2, 1.24, 5.71], [2.56, 5.45, 1.59], [10.77, 9.91, 4.85], [10.19, 4.18, 9.45], [8.43, 6.36, 9.29], [9.38, 1.26, 10.46], [11.29, 7.06, 0.99], [10.75, 3.78, 2.86], [9.47, 6.17, 3.12], [0.75, 0.1, 0.29], [9.67, 8.65, 10.87], [1.13, 9.45, 2.75], [7.57, 9.65, 1.84], [6.57, 0.7, 7.89], [11.3, 3.03, 11.5], [2.51, 6.83, 3.88], [0.77, 3.17, 6.71], [8.47, 8.97, 8.04], [0.49, 5.76, 7.9]]}}, "density": {"method": "The volume that VASP's r²SCAN+rVV10 gave after the learned potential's quench.", "known_error": "It was 4% from the measured density (root mean square) in 45 oxide glasses and dense films.", "g_per_cm3": 5.48}, "thermal_conductivity": {"method": "Calculated by the harmonic theory of Allen and Feldman, in r²SCAN+rVV10 without spin, by our plane-wave PAW DFT code. That relaxed the cell's atoms again at its volume, to 0.003 eV/Å, and found its force constants by perturbation theory, at 500 eV and Γ. They were interpolated to 4×4×4 wavevectors, with the long-ranged forces of the Born charges. A mode's diffusivity sums its couplings to the others by the heat flux, and we gave that sum's delta function a Gaussian's standard deviation of 0.91 meV, which is four spacings of the lower half of the modes. The modes have Bose–Einstein statistics, and the structure is frozen at every temperature. Anharmonicity, the long free paths of sound waves, any electrons' heat and a film's interfaces are left out.", "known_error": "It usually reads low, and it failed its check on films. For about 55 bulk oxide glasses at room temperature, it gave a median 0.8 of the measured value, and 0.65 to 1.1 for eight in ten. About a quarter of those were measured as diffusivities, which we multiplied by our own heat capacities. For 19 oxide and nitride films the median was 0.8 too, but that range was 0.5 to 1.6, and it predicted the changes between one laboratory's films no better than assuming none. In–Zn and In–Ga–Zn oxides read 0.45 to 0.75, and no oxide of Hf or Zr could be checked. Other temperatures are nearly unchecked, and the cold values can be much lower still, as Si₃N₄'s was at 100 K.", "cautions": ["Some of these results are doubtful; see the notes after them."], "at_300_k_w_per_m_k": 0.6, "along_x_y_and_z_at_300_k_w_per_m_k": [0.662, 0.543, 0.595], "by_temperature_w_per_m_k": {"100 K": 0.337, "150 K": 0.437, "200 K": 0.51, "250 K": 0.562, "300 K": 0.6, "400 K": 0.647, "500 K": 0.673, "600 K": 0.688}, "notes_on_the_results": {"cautions": ["In this cell, some interpolated modes away from Γ are imaginary, and are left out."]}}, "dielectric_response": {"method": "Perturbation theory in r²SCAN+rVV10 by our DFT code, on a shifted 2×2×2 mesh, with the ions' part from the harmonic modes at Γ. One soft mode can dominate that part in a cell.", "known_error": "These weren't themselves checked against measurements. In 356 oxide cells both constants were a median 2% above those of a method in VASP, whose static constant erred by about 25% against measured oxides. That one was 1.6 to 1.8 times too high for five of nine films with much La or Zr, and only 0.4 to 0.6 of the four highest measured constants, those of Nb₂O₅, SrTa₂O₆, LaLuO₃ and a bismuth borate.", "electronic_dielectric_constant": 4.03, "static_dielectric_constant": 21.3, "mean_born_charges_e": {"Ba": 2.84, "La": 4.17, "Nb": 5.1, "O": -2.4}}, "run_times": ["r²SCAN+rVV10 relaxation, perturbation theory with a field and Allen–Feldman sums in our DFT code (98 atoms): 675 s on 16 vCPUs (AMD EPYC)."]}